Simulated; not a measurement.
{"formula": "Na2MgHfSe4", "space_group": "P2/m", "property": "spin–orbit splittings at the band edges", "method": {"name": "r²SCAN with spin–orbit coupling", "program": "dft", "known_error": "In our tests on 11 semiconductors with no atom heavier than tellurium, r²SCAN's split-off energies were typically 5% under the measured ones (in Carrier and Wei, arXiv:cond-mat/0403409), while its gaps are usually too narrow, and its spin splittings have had only one test against measurement (Sakano et al., arXiv:1205.3005)."}, "notes": ["The bands, and so the gap, were made self-consistent with spin–orbit coupling, with no atom moved.", "The crystal has an inversion, which with time reversal keeps every level twofold, so no band's spins are split.", "The remaining notes are on the crystal's structure and ground state.", "The gap in r²SCAN is typically 20 to 30% too narrow, by our tests.", "With spin–orbit coupling a gap in r²SCAN is usually too narrow, so it needn't be nearer the real one than the gap without."], "caution": "Some of these results are doubtful; see the notes after them.", "structure": {"cell": {"a": 6.803, "b": 3.915, "c": 7.227, "beta": 108.13}, "sites": [["Na", "1a", 0, 0, 0], ["Na", "1e", 0.5, 0.5, 0], ["Mg", "1f", 0, 0.5, 0.5], ["Hf", "1g", 0.5, 0, 0.5], ["Se", "2m", 0.2457, 0, 0.7159], ["Se", "2n", 0.2671, 0.5, 0.279]], "relaxed_in": "r²SCAN", "starting_structure": "a calculated one from the Alexandria database"}, "values": {"r²SCAN_gap_without_the_coupling_eV": 1.27, "r²SCAN_gap_with_the_coupling_eV": 1.14, "valence_top_at": "Γ", "conduction_bottom_at": "Γ", "valence_spin_splitting_meV": 0, "valence_spin_splitting_coefficient_α_eV_Å": 0, "conduction_spin_splitting_meV": 0, "conduction_spin_splitting_coefficient_α_eV_Å": 0}, "ground_state": {"method": "r²SCAN", "program": "dft", "energy_above_hull_meV_per_atom": 10, "magnetic_order": "none"}, "notes_on_the_results": {"notes": ["Without the coupling, the valence edge at Γ has three levels within 372 meV. With it, the second pair of levels there lies 184 meV lower than the first, and the third 628 meV lower. The closest fit to one threefold level has a split-off energy of 427 meV. That doesn't count as a value, since levels so far apart may be unrelated, and fit by chance.", "Without the coupling, the conduction edge isn't a threefold level that lies clear of the other bands, so it gets no split-off energy."]}, "run_times": {"this_property": ["r²SCAN+SOC single point with band energies (8 atoms, 54 k-points, with a search for the band edges over many further k-points): 5 s on 16 vCPUs (AMD EPYC)."]}}